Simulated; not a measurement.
{"formula": "In2GeS4", "space_group": "Pnma", "property": "point defect", "of": {"defect": "Mg on In's site", "site": ["In", "4c", 0.1247, 0.25, 0.6371]}, "method": {"name": "r²SCAN supercell at one k-point, searched from several starting structures in PBEsol, corrected for its size, and set against HSE06's band edges", "program": "VASP 6.6.1, with our DFT code for the band edges and the permittivity, and pydefect 0.10.1 for the correction", "known_error": "Twenty-four acceptors' levels were 0.26 eV from measured ones on average, and mostly too deep; formation energies were 0.5 eV off for Schottky and Frenkel pairs, nearly all in halides, and a like calculation of neutral oxygen vacancies was 0.8 eV off."}, "caution": "Some of these results are doubtful; see the notes after them.", "structure": {"cell": {"a": 12.707, "b": 3.891, "c": 12.839}, "sites": [["In", "4c", 0.0711, 0.25, 0.0955], ["In", "4c", 0.1247, 0.25, 0.6371], ["Ge", "4c", 0.3189, 0.25, 0.8662], ["S", "4c", 0.0889, 0.25, 0.4478], ["S", "4c", 0.265, 0.25, 0.1877], ["S", "4c", 0.3803, 0.25, 0.4741], ["S", "4c", 0.4673, 0.25, 0.7421]], "relaxed_in": "r²SCAN", "starting_structure": "a guess, made by putting other elements into another crystal's structure, and relaxing or resizing it with learned potentials"}, "values": {"host_band_gap_eV": 1.29, "stable_charges": [1, -1], "further_charges_may_be_stable": true, "transition_levels": [{"charges": "+1/-1", "above_valence_band_eV": 0.1, "below_conduction_band_eV": 1.19}], "formation_energy_with_fermi_level_at_valence_band_top_eV": {"+1": 0.82, "-1": 1.03}, "formation_energy_with_fermi_level_in_mid_gap_eV": 0.38, "growth_for_these_energies": {"favours_the_defect": "most", "chemical_potentials_from_elements_at_0_K_eV": {"Mg": -2.88, "In": -1.01}, "in_equilibrium_with": ["the phases into which the crystal would decompose, in its place", "elemental Ge", "solid GeS₂ from the Materials Project", "solid In₂S₃ from the Materials Project", "solid MgIn₂S₄ from the Materials Project"]}}, "ground_state": {"method": "r²SCAN", "program": "our DFT code", "energy_above_hull_meV_per_atom": 43, "magnetic_order": "none"}, "notes_on_the_results": {"notes": ["Charges from +1 to −1 were calculated, in a supercell of 84 atoms whose images lie 11.7 Å apart. There, at one mean-value k-point, away from Γ, VASP relaxed ten defect structures with PBEsol, and then, with r²SCAN, the best at each charge that the defect held. A relaxation stops, often at its first step in the second functional, once it is predicted to gain under 4 meV more in the first or 8 meV in the second, and that gain is counted. One that runs out of steps may have up to 50 meV left. The size correction (after Kumagai and Oba) uses a static permittivity of 13 to 21 by axis. Of two sites it is on the one that is lowest at a charge of −1, by 0.20 eV in PBEsol. Its other charges were started only there, and on another site its levels may differ.", "Aligned by the mean electrostatic potential, HSE06's valence-band top lies 0.27 eV below r²SCAN's, and its conduction-band bottom 0.13 eV above r²SCAN's, whose gap is 0.90 eV with the supercell's settings. Unless it is said below, a deep level stays put while those edges move, so its depth changes by that edge's shift.", "The level (+1/−1) takes more than one electron at once, but there the charge 0 lies 0.07 eV higher by a hydrogen-like estimate, so near that a negative U isn't shown.", "At a charge of −1, it has 4 S at 2.44 to 2.51 Å, where In had 4 S at 2.47 to 2.53 Å. At a charge of +1, it has 4 S at 2.41 to 2.51 Å, where In had 4 S at 2.47 to 2.53 Å, and lies 0.4 Å off the site, and two S have formed a bond of 2.09 Å.", "These energies put the crystal 43 meV per atom above its competing phases of other formulas, so it is taken as level with them, which narrows the chemical potentials' range or fixes them.", "With the Fermi level less than 0.26 eV below the conduction-band bottom its energy is below zero, so it would form until it had pushed the Fermi level back.", "The level (+1/−1) lies so near the valence-band top that the charge +1 may not be stable. This Mg has no valence electron left to give once the defect's charge is −1, so at +1 the further holes are on the host's atoms. Only the nearest neighbours are listed, so longer bonds may be left out.", "The remaining notes are on the crystal's structure and ground state.", "At its size, the gap in r²SCAN is typically 20 to 40% too narrow, by our tests, and can be under half the real one."]}, "run_times": {"this_property": ["Our DFT code, r²SCAN single point (28 atoms, 20 k-points): 21 s on 4 vCPUs (AMD EPYC).", "Our DFT code, HSE06 single point (28 atoms, 24 k-points): 3.4 min on 32 vCPUs (AMD EPYC).", "Our DFT code, r²SCAN single point with band energies (28 atoms, 32 k-points, bands at 4 k-points): 24 s on 4 vCPUs (AMD EPYC).", "Our DFT code, r²SCAN DFPT Γ-point phonons, permittivity and Born charges with their ground state (28 atoms, 40 k-points, 176-point k-mesh for the density and further k-points of its own for the field's response): 5.3 min on 16 vCPUs (AMD EPYC).", "pydefect, finite-size charge corrections, 9 runs: 2 to 4 s each on 4 vCPUs (Intel Xeon), summing to 23 s.", "Its runs, timed or not, include those on the perfect crystal, and any on an element, but not those behind its hull of competing phases."]}}